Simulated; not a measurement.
{"formula": "YMg2Rh3", "space_group": "P-3m1", "property": "electric field gradients and quadrupole couplings", "method": {"name": "r²SCAN", "program": "dft", "known_error": "In our tests on 74 crystals, 83 quadrupole couplings of various elements lay typically 10% from the measured ones, and within 25% four times in five, though small ones can be far off."}, "notes": ["The gradients are for atoms at rest. Vzz is the tensor's principal value of largest size. A coupling is the size of eQVzz/h, for the isotope's tabulated quadrupole moment Q (Stone, IAEA, INDC(NDS)-0833, 2021). A site's number counts its element's sites in the structure's order."], "caution": "Some of these results are doubtful; see the notes after them.", "values": {"sites": {"Y": {"Vzz_1e21_V_per_m2": null}, "Mg1": {"Vzz_1e21_V_per_m2": 0.09, "asymmetry": 0.0, "Vzz_axis": "along c (towards a neighbouring Rh)", "isotope": "25Mg", "quadrupole_coupling_size_MHz": 0.436, "highest_NQR_line_MHz": 0.131}, "Mg2": {"Vzz_1e21_V_per_m2": -0.21, "asymmetry": 0.0, "Vzz_axis": "along c (towards a neighbouring Rh)", "isotope": "25Mg", "quadrupole_coupling_size_MHz": 1.03, "highest_NQR_line_MHz": 0.31}, "Mg3": {"Vzz_1e21_V_per_m2": 0.09, "asymmetry": 0.0, "Vzz_axis": "along c (towards a neighbouring Rh)", "isotope": "25Mg", "quadrupole_coupling_size_MHz": 0.428, "highest_NQR_line_MHz": 0.128}, "Rh1": {"Vzz_1e21_V_per_m2": -2.78, "asymmetry": 0.0}, "Rh2": {"Vzz_1e21_V_per_m2": 3.69, "asymmetry": 0.0}, "Rh3": {"Vzz_1e21_V_per_m2": -1.89, "asymmetry": 0.0}}}, "structure": {"cell": {"a": 4.528, "c": 11.153}, "sites": [["Y", "2d", "1/3", "2/3", 0.1727], ["Mg", "1a", 0, 0, 0], ["Mg", "1b", 0, 0, 0.5], ["Mg", "2d", "1/3", "2/3", 0.656], ["Rh", "2c", 0, 0, 0.2589], ["Rh", "2d", "1/3", "2/3", 0.4211], ["Rh", "2d", "1/3", "2/3", 0.9163]], "relaxed_in": "r²SCAN", "starting_structure": "a calculated one from the Alexandria database"}, "ground_state": {"method": "r²SCAN", "program": "dft", "energy_above_hull_meV_per_atom": 8, "magnetic_order": "none"}, "notes_on_the_results": {"notes": ["In 10²¹ V/m², Vzz comes out as −0.24 (asymmetry 0.00) at Y. That isn't given as a value, since it changes much with the k-points.", "At Mg1, a coarser mesh of k-points changes the gradient by 6%.", "At Rh1, Rh2 and Rh3, a coarser mesh of k-points may change the gradient by up to a quarter, or by 0.04 × 10²¹ V/m² where it is small.", "The remaining notes are on the crystal's structure and ground state.", "The crystal lies 8 meV per atom above another structure of this formula, one from our own calculations in space group P-3m1 too but with its atoms arranged differently."]}, "run_times": {"this_property": ["r²SCAN single point with electric field gradients (12 atoms, 1,125 k-points): 12 s on 16 vCPUs (AMD EPYC).", "r²SCAN single point with electric field gradients (12 atoms, 605 k-points): 23 s on 4 vCPUs (AMD EPYC).", "Together these used 4.7 vCPU-minutes."]}}